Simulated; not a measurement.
{"step": "SiC* → C* + Si*", "face": "Mo(110)", "about": "Part of a survey of atoms and small clusters of C, B, Si and P, some with N or O, which a precursor or co-reactant might leave in the thermal atomic layer deposition of Mo on itself. The slab was cut from the crystal at rev-vdW-DF2's lattice (a = 3.149 Å), and is 6.7 Å thick, with its lowest 50% of atoms held. In rev-vdW-DF2's tests of this slab with Cl, CO and an adatom, a finer k-mesh than the energies' moved an energy of adsorption by up to 0.03 eV (1.5%), a wider cell (where the site was the same) by 0.02 eV (0.8%), and more held layers by 0.02 eV (0.9%), where the percentages are of those energies' mean size. ", "method": "Plane-wave PAW DFT in our DFT code. rev-vdW-DF2 made the structures and vibrations, from starts that learned potentials proposed, and r²SCAN+rVV10, optB88-vdW and RPBE are single points on those structures. optB88-vdW is close kin to rev-vdW-DF2, so their agreement shows little, and RPBE has no dispersion, so it binds large fragments too weakly. A star marks what is adsorbed. Each fragment is alone in its cell on a clean face, where a film that grows is crowded and rough. Energies are electronic, with no zero-point energy unless they say so. The slab is Mo64, with its lowest 32 atoms held, in a cell of 1.12 nm² by 22.5 Å, with a dipole correction. Its k-mesh is 2×2 shifted for structures and 3×3 for energies, which are extrapolated from a Gaussian smearing of 0.2 eV. Each energy had a search for lower electronic states. rev-vdW-DF2's also tested for a magnet, and the other methods have spin only where it found one. Wavenumbers are with the slab held still, so by the reduced mass the stretch of a bond to one of its atoms is too low, by up to about half where that atom is much the lighter. Reactants and products are each at their lowest found, and apart, from runs that aren't among those timed here. Atoms count as bonded within 1.22 times the sum of their covalent radii plus 0.1 Å, and hollows of different stacking aren't told apart.", "search": "The learned potential PET-MAD began 18 scans and 40 guesses with the bonds half made, and refined the lowest, which it also tried at 24 other places. Another learned potential climbed from 32 copies of the lowest tops. DFT tried 1 of the lowest paths, and a lower one may exist. Moves between sites and conformers are taken to be faster than the step. One calculator jumped between all these structures, which is the likely cause of any warning on its trajectory's energy.", "known_errors": ["Against 15 barriers of small molecules on Ru, Rh, Ir and NiAl, derived from measurements (three are those of functionals that match molecular beams, one of them RPBE), the mean absolute error was 0.41 eV (46% of the mean size) in rev-vdW-DF2, 0.50 (55%) in r²SCAN+rVV10, 0.35 (39%) in optB88-vdW and 0.16 (18%) in RPBE. On average rev-vdW-DF2 put the 7 from the gas 0.56 eV (77%) too low, the 5 splittings on the surface 0.29 eV (31%) too low and the 3 recombinations 0.28 eV (22%) too high. In rev-vdW-DF2, 29 differences between them of over 0.2 eV (0.87 on average) were 58% off, and 86% had the right sign. So rev-vdW-DF2 missed our pass mark (0.2 eV and 25%, with differences under 50% off and 85% right in sign). RPBE met it. Trends between faces are barely tested. No measured case had a halogen, a precursor or a large ligand, or was on Mo or a silicide.", "No measured case had B, Si, P, a bare cluster or a C–C scission, and the error in an energy of formation grows with each atom.", "A random 162 steps were searched again on PET-MAD alone, about three times as hard and from another seed. In rev-vdW-DF2 its top was over 0.1 eV lower (about 14% of a typical barrier) in 24, and that much higher in 11. Only 10 of the lower ones were converged saddles that lead to the products, and those were at most 0.5 eV lower.", "As a test of the program alone, VASP made r²SCAN+rVV10 single points on the same structures for 1099 steps of smaller fragments without spin. Its barriers differed from our DFT code's by a mean 0.004 eV (0.6% of their mean size), and by at most 0.03."], "outcome": "The top is a saddle that was converged on DFT's forces, with a negative curvature along its mode. DFT relaxations from its two sides gave the structures before and after it. Those could stop at 0.05 eV/Å, so either may be a shelf and no true minimum.", "top_above_the_reactants_eV": {"rev-vdW-DF2": 0.3, "r²SCAN+rVV10": 0.3, "optB88-vdW": 0.31, "RPBE": 0.3, "range": "0.01 eV, 3% of their mean size (0.01 eV without RPBE)"}, "reaction_energy_eV": {"rev-vdW-DF2": -0.35, "r²SCAN+rVV10": -0.41, "optB88-vdW": -0.32, "RPBE": -0.24, "range": "0.17 eV, 52% of their mean size (0.09 eV without RPBE)", "signs": "agree"}, "rates": {"about": "By transition-state theory, at kT/h over the highest in free energy of the top and the two sides, with no tunnelling, diffusion or count of equivalent paths. Where two fragments meet, a constant is per site, and is to be multiplied by both coverages. The adsorbate's atoms vibrate harmonically on a rigid slab, with imaginary modes and those under 50 cm⁻¹ raised to that, which understates the entropy of what is loosely bound.", "°C": [200, 300, 400], "forward": {"rev-vdW-DF2_zero_point_change_to_the_top_eV": -0.02, "rev-vdW-DF2_prefactor_over_the_top_at_300_°C_per_s": "6.7e+12", "log10_rate_constant_per_s": {"rev-vdW-DF2": [9.8, 10.4, 10.8], "r²SCAN+rVV10": [9.8, 10.4, 10.8], "optB88-vdW": [9.7, 10.3, 10.7], "RPBE": [9.8, 10.4, 10.8], "range": [0.1, 0.1, 0.1], "range_without_RPBE": [0.1, 0.1, 0.1]}}, "backward": {"rev-vdW-DF2_zero_point_change_to_the_top_eV": -0.03, "rev-vdW-DF2_prefactor_over_the_top_at_300_°C_per_s": "6.4e+12", "log10_rate_constant_per_s": {"rev-vdW-DF2": [6.1, 7.3, 8.2], "r²SCAN+rVV10": [5.5, 6.8, 7.7], "optB88-vdW": [6.4, 7.5, 8.4], "RPBE": [7.3, 8.3, 9.0], "range": [1.8, 1.5, 1.3], "range_without_RPBE": [0.9, 0.7, 0.7]}}}, "in_rev-vdW-DF2": {"apart": {"SiC*": "C to 3 Mo; Si to 3 Mo", "C*": "C to 5 Mo", "Si*": "Si to 4 Mo"}, "along_the_path": {"before": {"eV_against_the_top_on_the_structures_mesh": -0.3, "parting_C1–Si2_Å": 1.9, "bonded": "C to 3 Mo; Si to 3 Mo"}, "top": {"eV_against_the_top_on_the_structures_mesh": 0.0, "parting_C1–Si2_Å": 2.5, "bonded": "C to 4 Mo; Si to 4 Mo"}, "after": {"eV_against_the_top_on_the_structures_mesh": -0.49, "parting_C1–Si2_Å": 3.29, "bonded": "C to 5 Mo; Si to 4 Mo"}}, "at_the_top": {"bonds_to_the_slab_Å": {"C1–Mo(s)": [1.99, 2.01, 2.37, 2.58], "Si2–Mo(s)": [2.47, 2.49, 2.76, 2.98]}, "bader_charge_e": -1.19, "bader_charges_e": {"C1": -1.12, "Si2": -0.06}, "work_function_eV": {"clean": 4.84, "with_it": 4.96}, "d_band_centre_of_the_bonded_atoms_when_clean_eV": -0.21, "largest_move_of_a_slab_atom_Å": 0.11, "wavenumbers_cm-1": "150i 173 233 290 505 550", "structure_Å": "C1 0.00 0.00 1.18; Si2 0.69 -2.29 1.88; Mo(s) -1.07 -1.23 0.04; Mo(s) -1.88 1.39 0.09; Mo(s) 1.78 -1.06 0.04; Mo(s) 0.83 1.45 0.06; Mo(s) -0.13 -3.76 0.05; Mo(s) 2.60 -3.70 0.07"}}, "run_times": ["a search for a fragment's poses with the learned potential PET-MAD (66 atoms): 68 s on 16 vCPUs (Intel Xeon).", "a search for a step's saddles with the learned potential PET-MAD (66 atoms): 176 s on 16 vCPUs (AMD EPYC).", "rev-vdW-DF2 search for a saddle and its ends in our DFT code, with the learned potential PET-MAD choosing the steps (66 atoms): 929 s on 16 vCPUs (Intel Xeon).", "rev-vdW-DF2 relaxation of a slab in our DFT code (64 atoms): 29 s on 16 vCPUs (AMD EPYC).", "rev-vdW-DF2 single point on a slab in our DFT code, with a search for lower electronic states, 3 runs (64 to 66 atoms): 19 to 390 s each on 16 vCPUs (AMD EPYC).", "r²SCAN+rVV10 single point on a slab in our DFT code, with a search for lower electronic states, 2 runs (64 to 66 atoms): 123 to 133 s each on 16 vCPUs (AMD EPYC).", "optB88-vdW single point on a slab in our DFT code, with a search for lower electronic states, 2 runs (64 to 66 atoms): 37 to 53 s each on 16 vCPUs (AMD EPYC).", "RPBE single point on a slab in our DFT code, with a search for lower electronic states, 2 runs (64 to 66 atoms): 28 to 32 s each on 16 vCPUs (AMD EPYC).", "searches for saddles and their ends with a learned potential, and not DFT (66 atoms): 7 s on one shared H100.", "rev-vdW-DF2 force constants of an adsorbate by finite differences in our DFT code (66 atoms): 365 s on 16 vCPUs (Intel Xeon)."]}